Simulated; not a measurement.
{"formula": "Mn3Fe2", "space_group": "R-3m", "property": "orbital make-up of the electronic states", "method": {"name": "r²SCAN, with Löwdin's projections of the states", "program": "our DFT code", "known_error": "In our tests on 61 crystals, our DFT code and VASP agreed within 0.05 eV on a centre and 1 point on a share nine times in ten, but another choice of orbitals often changes a share by 10 to 60% of itself, and typically moves a centre by 0.1 eV, or by 0.3 for an early metal's d and 0.7 for a metal's p."}, "notes": ["Our DFT code projects the states on free atoms' orbitals, made orthogonal by Löwdin's method, and our own script averages over energy, so counts and shares are approximate.", "A shell's centre is the mean energy of the middle 80% of its filled states, over all its element's atoms, and its marks are the means around their 10% and 90% points. Its count includes its share of the bonds, so a formally empty shell has one too.", "Energies are from the Fermi level, and states are counted down to −12 eV. A shell may have gaps between its marks, so its centre is a mean and needn't be a level. Weight in a distant band can pull a mark far out, and the centre too.", "Densities of states are of both spins, and are converged to about 5%, except beside narrow peaks and in dips. Those at the Fermi level are averaged over about 0.1 eV, so beside a steep edge they take in its tail.", "The rest of the states lies in shells that aren't named, such as most elements' outer s, or in no orbital, as between the atoms. Most metals' empty p shells aren't projected on, so their neighbours' counts and shares take in part of that weight.", "The remaining notes are on the crystal's structure and ground state.", "r²SCAN puts the magnetic metals Cr, Fe and Co too low in energy beside many of their compounds, so one that has been made can seem unstable, most of all where that element is among its competing phases.", "r²SCAN can give a metal moments that are too large, or that the real one lacks, and can choose the wrong order.", "r²SCAN's large moments on Mn made several metals' volumes over 5% too large in our tests."], "caution": "The crystal's structure or ground state is in some doubt; see the notes after the results.", "structure": {"cell": {"a": 2.695, "c": 32.23}, "sites": [["Mn", "3a", 0, 0, 0], ["Mn", "6c", 0, 0, 0.1997], ["Fe", "6c", 0, 0, 0.401]], "relaxed_in": "r²SCAN", "starting_structure": "a calculated one from the Alexandria database"}, "values": {"filled_shells": {"Mn 3d": {"electrons_per_atom": 5.7, "centre_eV": -2.56, "lower_mark_eV": -4.5, "upper_mark_eV": -0.9}, "Fe 3d": {"electrons_per_atom": 6.7, "centre_eV": -2.77, "lower_mark_eV": -4.6, "upper_mark_eV": -1.0}}, "states_at_the_fermi_level_per_eV_per_atom": 0.74, "mean_states_per_eV_per_atom_in_ranges_from_the_fermi_level": {"−1.5 to 0 eV": 1.02, "−0.3 to 0 eV": 0.74, "0 to 0.3 eV": 0.83, "0 to 1.5 eV": 0.98}, "shares_at_the_fermi_level_percent": {"Mn 3d": 49, "Fe 3d": 30, "the rest": 22}, "states_at_the_fermi_level_per_eV_per_atom_of_its_element": {"Mn 3d": 0.6, "Fe 3d": 0.55}}, "ground_state": {"method": "r²SCAN", "program": "our DFT code", "energy_above_hull_meV_per_atom": 157, "magnetic_order": "antiferromagnetic", "kind_of_order_is_decided_in_this_method": false}, "notes_on_the_results": {"notes": ["Within 1.5 eV of the Fermi level the density of states, per eV and atom and averaged over about 0.1 eV, is highest (1.80) at the lower end of that range. Within 1.5 eV of the Fermi level it is lowest (0.63) at −0.40 eV.", "The remaining notes are on the crystal's structure and ground state.", "Another structure of this formula, one built by analogy with a form of Re₃Fe₂, in space group P4_132, lies 51 meV per atom below the crystal.", "The magnetic order is undecided, since the lowest states are too close to rank with confidence."]}, "run_times": {"this_property": ["Our DFT code, r²SCAN single point with density of states (10 atoms, 15×15×15 k-mesh, 28×28×28 k-mesh for the density of states, spin-polarised): 2.4 min on 16 vCPUs (AMD EPYC)."]}}